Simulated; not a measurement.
{"formula": "Nb3TeI7", "space_group": "P6_3mc", "property": "relaxed structure and formation energy", "method": {"name": "r²SCAN+rVV10", "program": "our DFT code", "known_error": "On layered crystals in our tests, it missed measured formation enthalpies by 0.08 eV per atom and volumes by 1.9% on average. Its competing phases and elements may have used any of our builds. Put on one zero, their energies agreed within 0.13 meV per atom in nine of ten, but about one magnetic run in fifty ended in another state."}, "notes": ["A learned potential took the relaxation's first steps, and DFT finished it. No distortion of lower symmetry was looked for, except any that an order of spins or orbitals brings, so the crystal may be unstable against one.", "The values with spin–orbit coupling rest on a further run, with no atom moved. All the others leave it out. In our tests on six compounds, our DFT code and VASP differed by 0.01 eV per atom on average in the coupling's effect on the formation energy.", "The hull is built from a list of measured and predicted phases of these elements, in the same method. Most of those were relaxed by a learned potential and then loosely by DFT, which in a few left the potential's cell as it was.", "In our tests the cohesive energies of 22 transition metals missed by 0.4 eV per atom on average, and a compound carries its elements' errors in proportion.", "A label such as I1 counts that element's sites, in the structure's order.", "The formation energy is relative to bcc Nb, trigonal Te and solid I₂."], "caution": "Some of these results are doubtful; see the notes after them.", "values": {"formation_energy_eV_per_atom": -0.676, "energy_above_hull_meV_per_atom": 0, "cohesive_energy_eV_per_atom": 3.68, "band_gap_eV": 0.68, "gap_is_direct": true, "least_direct_gap_eV": 0.68, "density_g_per_cm3": 6.06, "volume_Å3_per_atom": 32.23, "magnetic_order": "none", "formation_energy_with_spin_orbit_eV_per_atom": -0.661, "band_gap_with_spin_orbit_eV": 0.61, "least_direct_gap_with_spin_orbit_eV": 0.61, "dimensions_of_bonding": 2, "is_polar": true, "nearest_neighbours_Å": {"Nb–Te": 2.71, "Nb–I": 2.75}, "neighbours": {"Nb": "1 Te at 2.71 Å, 5 I (2 at 2.75, 2 at 2.93 and 1 at 3.06 Å) and 2 Nb at 3.04 Å [NbTeI₅ octahedron, uneven bonds, angles 78 to 111°]", "Te": "3 Nb at 2.71 Å", "I1": "3 Nb at 3.06 Å", "I2": "2 Nb at 2.75 Å (67° apart)", "I3": "2 Nb at 2.93 Å (104° apart)"}, "lowest_mixture_of_other_formulas": [{"formula": "Nb3I8", "space_group": "R-3m", "share_of_atoms": 0.8, "formation_energy_eV_per_atom": -0.658, "structure_is_from": "the Materials Project"}, {"formula": "NbTe2", "space_group": "C2/m", "share_of_atoms": 0.109, "formation_energy_eV_per_atom": -0.547, "structure_is_from": "the Materials Project"}, {"formula": "NbTeI3", "space_group": "P2/c", "share_of_atoms": 0.091, "formation_energy_eV_per_atom": -0.554, "structure_is_from": "the Materials Project"}], "energy_above_that_mixture_meV_per_atom": -39}, "structure": {"cell": {"a": 7.664, "c": 13.939}, "sites": [["Nb", "6c", 0.132, 0.868, 0], ["Te", "2a", 0, 0, 0.1482], ["I", "2b", "1/3", "2/3", 0.8937], ["I", "6c", 0.1691, 0.8309, 0.3685], ["I", "6c", 0.4985, 0.5015, 0.6114]], "relaxed_in": "r²SCAN+rVV10", "before_relaxation": {"source": "a calculated one from the Materials Project", "space_group": "P6_3mc", "cell": {"a": 7.732, "c": 14.429}, "sites": [["Nb", "6c", 0.1318, 0.8682, 0], ["Te", "2a", 0, 0, 0.1437], ["I", "2b", "1/3", "2/3", 0.8967], ["I", "6c", 0.1683, 0.8317, 0.3723], ["I", "6c", 0.4991, 0.5009, 0.6076]]}}, "notes_on_the_results": {"notes": ["With a gap as narrow as this crystal's, r²SCAN+rVV10 can put the wrong valley lowest, as it does in Ge.", "Through its 1 Te and 5 I, Nb shares edges with 4 Nb.", "The strongest bonds, judged by their lengths, form layers, and the shortest contact between those is Te–I at 3.80 Å.", "Another structure of this formula, one from the Materials Project in space group P3m1, lies 1 meV per atom above the crystal, which counts as a tie, and has nearly the same volume.", "No lower state came from starting with parallel or opposed spins.", "The band gap is direct, at Γ.", "Spin–orbit coupling changes the gap by at most a third, and on average narrows the direct gaps by under a third of the least one, so the bands are taken not to be inverted by it. Its band edges weren't searched for again with spin–orbit coupling, so its gap with that may be too wide.", "At its size, the gap in r²SCAN+rVV10 is typically 20 to 40% too narrow, by our tests, and can be under half the real one."]}, "run_times": {"relaxation_and_ground_state": ["Our DFT code, r²SCAN+rVV10 single point, 3 runs (22 atoms): from 31 s (32 k-points, light settings) to 76 s (18 k-points, spin-polarised) on 4 vCPUs (Intel Xeon), summing to 2.5 min.", "Our DFT code, r²SCAN+rVV10 single point, 2 runs (22 atoms): 20 s (32 k-points, spin-polarised, light settings) and 22 s (144 k-points) on 16 vCPUs (AMD EPYC).", "Our DFT code, r²SCAN+rVV10 relaxation, 2 runs (22 atoms): 11 s (75 k-points, 2 steps) and 16 s (32 k-points, 7 steps) on 16 vCPUs (AMD EPYC).", "Our DFT code, r²SCAN+rVV10 single point with band energies, 2 runs (22 atoms, 48 k-points): 15 s (bands at 13 k-points) and 24 s (bands at 39 k-points) on 16 vCPUs (AMD EPYC).", "Our DFT code, r²SCAN+rVV10+SOC single point with band energies (22 atoms, 32 k-points, bands at 7 k-points): 32 s on 16 vCPUs (AMD EPYC).", "Together these used 47 vCPU-minutes."]}}